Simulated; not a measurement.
{"formula": "ZnNiO2", "space_group": "R-3m", "property": "lattice thermal conductivity", "of": {"temperature_K": 300}, "method": {"name": "the phonons' Boltzmann equation with three-phonon, four-phonon and isotope scattering but none by spins, and wave-like tunnelling between branches, on forces from r²SCAN+U", "program": "The DFT code, phono3py 4.13 and FourPhonon 1.3, with our own scripts for the force constants", "known_error": "In our test of r²SCAN near 300 K on 44 crystals that are bonded in three dimensions, it lay typically 13% above single crystals' measured values and 50% above polycrystals', and one in ten was off by a factor of 2. None of those was a metal or a magnet, or held hydrogen."}, "notes": ["The crystal is taken as perfectly ordered, and any mixing of its elements on one kind of site, as in a solid solution, would usually lower the conductivity, and greatly if their masses differ widely.", "The conductivity is a mean over directions, for the perfect lattice as it is at 0 K, whether or not that survives to this temperature.", "The force constants were fitted to the forces in 78 randomly displaced supercells, with Born charges found by perturbation theory with PBEsol+U, on the crystal as relaxed in that, with a U of 6.2 eV on Ni.", "The forces are those of the antiferromagnetic state that was calculated, at 0 K. Heat that the spins carry is left out, and so is their scattering of phonons. That scattering would lower the lattice's part, above all where the spins are disordered. In our test at 300 K, MnF₂, MnO and MnTe, and NiO and Fe₂O₃ with a U, came out at 0.7 to 1.4 times their measured conductivities, but Cr₂O₃ at 3.4 times.", "The strongest bonds set the cubic forces' share, which says little of a loosely held atom.", "The carriers' medians are weighted by the heat that each mode carries, and that of the free path needn't be the product of the other two. These medians follow whichever modes still carry the heat, so more scattering can raise them.", "Branches are counted from the lowest at each wavevector.", "The phonons' mesh has 3,249 wavevectors, and a listed mode's share of the heat is that of all its equivalent wavevectors together. The modes nearest Γ also stand for the longer waves that the mesh misses, so their shares, and those of the lowest frequencies, depend on the mesh.", "Tunnelling between branches is in the conductivity, and is left out of the shares of the heat and of the medians.", "The grains' walls are taken to scatter every phonon. The values by axis within one grain have the bulk crystal's tunnelling.", "The heat capacity and the diffusivity too are the vibrations' alone.", "Wavevectors q are in the reciprocal axes of the conventional cell.", "The remaining notes are on the crystal's structure and ground state.", "In our tests on oxides of divalent Mn or Ni, the gap in r²SCAN with a U was mostly too narrow, by up to 1.8 eV.", "r²SCAN+U can choose the wrong magnetic order, or give one to a crystal that really has none."], "values": {"conductivity_W_per_m_K": 12, "conductivity_by_axis_W_per_m_K": {"a": 12, "b": 12, "c": 12}, "isotopically_pure_conductivity_W_per_m_K": 12, "conductivity_in_100_nm_grains_W_per_m_K": 7.9, "conductivity_by_axis_within_one_100_nm_grain_W_per_m_K": {"a": 8.2, "b": 8.2, "c": 7.4}, "frequency_below_which_heat_is_carried_in_100_nm_grains_cm-1": {"50%": 127, "90%": 289}, "percent_of_heat_by_the_lowest_three_branches_in_100_nm_grains": 63, "lattice_thermal_diffusivity_mm2_per_s": 3.3, "isochoric_heat_capacity_MJ_per_m3_K": 3.66, "heat_carriers": {"median_free_path_nm": 34, "median_speed_km_per_s": 3.4, "median_lifetime_ps": 8.3, "percent_of_heat_capacity_that_carries_half_the_heat": 0.94}, "frequency_below_which_heat_is_carried_cm-1": {"50%": 90, "90%": 248}, "percent_of_heat_by_frequency_cm-1": {"0 to 50": 23, "50 to 100": 32, "100 to 150": 18, "150 to 200": 10, "200 to 250": 8, "250 to 300": 4, "300 to 350": 2, "over 350": 4}, "percent_of_heat_by_branch": {"1": 14, "2": 36, "3": 26, "4": 7, "5": 7, "6": 4, "7 to 12": 6}, "modes_that_carry_the_most_heat": [{"branch": 3, "at": "q = (1/19, 0, 0)", "equivalent_wavevectors": 6, "frequency_cm-1": 46, "speed_km_per_s": 6.8, "lifetime_ps": 36, "percent_of_heat": 4.6}, {"branch": 2, "at": "q = (1/19, 1/19, 0)", "equivalent_wavevectors": 6, "frequency_cm-1": 43, "speed_km_per_s": 3.6, "lifetime_ps": 120, "percent_of_heat": 3.7}, {"branch": 3, "at": "q = (0, 0, 1/3)", "equivalent_wavevectors": 2, "frequency_cm-1": 52, "speed_km_per_s": 6.8, "lifetime_ps": 65, "percent_of_heat": 3.7}, {"branch": 2, "at": "q = (1/19, 0, 1/3)", "equivalent_wavevectors": 6, "frequency_cm-1": 37, "speed_km_per_s": 3.5, "lifetime_ps": 100, "percent_of_heat": 3.6}, {"branch": 2, "at": "q = (0, 1/19, 1/3)", "equivalent_wavevectors": 6, "frequency_cm-1": 37, "speed_km_per_s": 3.6, "lifetime_ps": 100, "percent_of_heat": 3.6}, {"branch": 3, "at": "q = (0, 1/19, 1/3)", "equivalent_wavevectors": 6, "frequency_cm-1": 69, "speed_km_per_s": 6.6, "lifetime_ps": 22, "percent_of_heat": 2.7}, {"branch": 2, "at": "q = (1/19, 1/19, 2/3)", "equivalent_wavevectors": 12, "frequency_cm-1": 69, "speed_km_per_s": 3.4, "lifetime_ps": 49, "percent_of_heat": 2.2}, {"branch": 2, "at": "q = (2/19, 0, 1/3)", "equivalent_wavevectors": 6, "frequency_cm-1": 56, "speed_km_per_s": 3.4, "lifetime_ps": 65, "percent_of_heat": 1.5}], "heat_capacity_weighted_anharmonic_linewidth_percent_of_frequency": 3.5, "cubic_forces_at_classical_thermal_displacements_percent_of_harmonic": 19, "four_phonon_percent_of_heat_carrying_phonons_scattering": 11, "tunnelling_percent_of_conductivity": 3}, "structure": {"cell": {"a": 2.991, "c": 14.633}, "sites": [["Zn", "3a", 0, 0, 0], ["Ni", "3b", 0, 0, 0.5], ["O", "6c", 0, 0, 0.2488]], "relaxed_in": "r²SCAN+U (U = 2.4 eV on Ni)", "starting_structure": "a calculated one from the Alexandria database"}, "ground_state": {"method": "r²SCAN+U", "program": "dft", "energy_above_hull_meV_per_atom": 61, "magnetic_order": "antiferromagnetic"}, "notes_on_the_results": {"notes": ["The conductivity would be 13% higher without four-phonon scattering, and unchanged in the relaxation-time approximation.", "Our own correction for the longest sound waves, which phono3py's mesh samples poorly, gives 10% of the conductivity.", "Tunnelling isn't calculated again for the mean values without four-phonon scattering, with one isotope of each element and in grains, but is held at 0.34 W/(m K).", "By the fitted force constants, the lowest optical mode at Γ is 155 cm⁻¹, moving the atoms mostly perpendicular to c, with 56% of its kinetic energy on Zn and 38% on Ni; and the lowest mode of the waves that double the cell, at q = (0, 0, 3/2), is 106 cm⁻¹, moving the atoms mostly perpendicular to c, with 74% of its kinetic energy on Ni and 26% on O.", "A separate calculation of its harmonic spectrum, by frozen waves, found no imaginary mode at its own wavevectors."]}, "run_times": {"this_property": ["Drawing of randomly displaced supercells: 1 s on 4 vCPUs (AMD EPYC).", "r²SCAN+U single point, 71 runs (spin-polarised): from 9 s (24 atoms, 16 k-points) to 3.6 min (40 atoms, 24 k-points) on 4 vCPUs, summing to 43 min.", "r²SCAN+U single point, 11 runs (spin-polarised): from 10 s (32 atoms, 16 k-points) to 31 s (40 atoms, 24 k-points) on 16 vCPUs (AMD EPYC), summing to 3.1 min.", "PBEsol+U single point, 2 runs (8 atoms, spin-polarised): 6 s (128 k-points) and 11 s (675 k-points) on 4 vCPUs (AMD EPYC).", "PBEsol+U relaxation (8 atoms, 128 k-points, spin-polarised, 5 steps): 9 s on 4 vCPUs (AMD EPYC).", "PBEsol+U single point with band energies, 2 runs (8 atoms, 675 k-points, spin-polarised): 12 s (bands at 17 k-points) and 13 s (bands at 89 k-points) on 4 vCPUs (AMD EPYC).", "PBEsol+U DFPT permittivity and Born charges with their ground state (8 atoms, 196 k-points, 448-point k-mesh for the field's response in a reduced basis, 3,360-point k-mesh for the sum of the electric susceptibility, spin-polarised): 3.5 min on 16 vCPUs (AMD EPYC).", "phono3py and FourPhonon, phonon Boltzmann transport with three-phonon scattering and randomly sampled four-phonon processes, after a fit of force constants to given forces (4 atoms, 3,249 three-phonon q-points): 2.6 min on 16 vCPUs (Intel Xeon).", "Together these used 5.4 vCPU-hours."]}}